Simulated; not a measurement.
{"formula": "Mo6PtGe", "space_group": "Pm-3", "property": "relaxed structure and formation energy", "method": {"name": "r²SCAN", "program": "dft", "known_error": "On alloys and other crystals with few anions or none in our tests, it missed measured formation enthalpies by 0.05 eV per atom and volumes by 1.5% on average. Its competing phases and elements may have used any of our builds. Put on one zero, their energies agreed within 0.13 meV per atom in nine of ten, but about one magnetic run in fifty ended in another state."}, "notes": ["A learned potential took the relaxation's first steps, and DFT finished it. No distortion of lower symmetry was looked for, except any that an order of spins or orbitals brings, so the crystal may be unstable against one.", "The values with spin–orbit coupling rest on a further run, with no atom moved. All the others leave it out.", "The hull is built from a list of measured and predicted phases of these elements, in the same method. Most of those were relaxed by a learned potential and then loosely by DFT, which in a few left the potential's cell as it was.", "In our tests the cohesive energies of 22 transition metals missed by 0.4 eV per atom on average, and a compound carries its elements' errors in proportion.", "The states at the Fermi level are averaged over about 0.1 eV.", "The formation energy is relative to bcc Mo, fcc Pt and diamond Ge.", "Our list of phases has no other structure of this formula, so none was compared."], "structure": {"cell": {"a": 4.962}, "sites": [["Mo", "6f", 0.2546, 0, 0.5], ["Pt", "1a", 0, 0, 0], ["Ge", "1b", 0.5, 0.5, 0.5]], "relaxed_in": "r²SCAN", "before_relaxation": {"source": "a guess, made by putting other elements into another crystal's structure, and relaxing or resizing it with learned potentials", "space_group": "Pm-3", "cell": {"a": 4.963}, "sites": [["Mo", "6f", 0.2568, 0, 0.5], ["Pt", "1a", 0, 0, 0], ["Ge", "1b", 0.5, 0.5, 0.5]]}}, "values": {"formation_energy_eV_per_atom": -0.155, "energy_above_hull_meV_per_atom": 9, "cohesive_energy_eV_per_atom": 5.57, "band_gap_eV": 0.0, "states_at_fermi_level_per_eV_per_atom": 0.46, "unenhanced_sommerfeld_coefficient_mJ_per_K2_per_mol_of_atoms": 1.09, "density_g_per_cm3": 11.46, "volume_Å3_per_atom": 15.27, "magnetic_order": "none", "formation_energy_with_spin_orbit_eV_per_atom": -0.157, "band_gap_with_spin_orbit_eV": 0.0, "states_at_fermi_level_with_spin_orbit_per_eV_per_atom": 0.43, "dimensions_of_bonding": 3, "is_polar": false, "nearest_neighbours_Å": {"Mo–Mo": 2.44, "Mo–Ge": 2.76, "Mo–Pt": 2.78}, "neighbours": {"Mo": "10 Mo (1 at 2.44, 1 at 2.53 and 8 at 3.04 Å), 2 Ge at 2.76 Å and 2 Pt at 2.78 Å", "Pt": "12 Mo at 2.78 Å [icosahedron]", "Ge": "12 Mo at 2.76 Å [icosahedron]"}, "lowest_mixture_of_other_formulas": [{"formula": "Mo3Ge", "space_group": "Pm-3n", "share_of_atoms": 0.5, "formation_energy_eV_per_atom": -0.155, "structure_is_from": "the Materials Project"}, {"formula": "MoPt", "space_group": "Pmma", "share_of_atoms": 0.25, "formation_energy_eV_per_atom": -0.348, "structure_is_from": "the Materials Project"}, {"formula": "Mo", "share_of_atoms": 0.25}], "energy_above_that_mixture_meV_per_atom": 9}, "notes_on_the_results": {"notes": ["The relaxed crystal is itself among the listed phases, one built by analogy with a form of V₆PtGe.", "No lower state came from starting with parallel spins."]}, "run_times": {"relaxation_and_ground_state": ["The learned potential PET-MAD, first guess at the structure, which DFT may not use (8 atoms): 13 s on 4 vCPUs (Intel Xeon).", "r²SCAN single point, 5 runs (8 atoms): from 6 s (250 k-points, light settings) to 10 s (250 k-points, spin-polarised, light settings) on 4 vCPUs (AMD EPYC), summing to 43 s.", "r²SCAN relaxation (8 atoms, 432 k-points, 5 steps): 14 s on 4 vCPUs (AMD EPYC).", "r²SCAN single point with band energies (8 atoms, 432 k-points, bands at 139 k-points): 16 s on 4 vCPUs (AMD EPYC).", "r²SCAN single point with density of states (8 atoms, 128 k-points, 1,024-point k-mesh for the density of states): 10 s on 4 vCPUs (AMD EPYC).", "r²SCAN+SOC single point with density of states (8 atoms, 128 k-points, 1,024-point k-mesh for the density of states): 12 s on 16 vCPUs (AMD EPYC).", "Together these used 9.6 vCPU-minutes."]}}